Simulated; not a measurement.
{"formula": "Rb2Li2PaSe4", "space_group": "C2/m", "property": "effective masses", "method": {"name": "r²SCAN+rVV10 without spin–orbit coupling or phonons, as the bare bands' conductivity masses, averaged over each edge's carriers at 300 K", "program": "The DFT code and BoltzTraP2 26.3.1"}, "notes": ["A carrier's mass is the harmonic mean over directions.", "The distance to the next band is the least at one k-point, among the states within 0.1 eV of the edge.", "The masses are averaged over magnetic domains.", "The moments are held in their order, which a real crystal may have lost at 300 K. Another order, even of nearly the same energy, can halve or double a heavy mass.", "Values are capped at 50 mₑ. A heavier mass is only rough, and the interpolation's noise can make it far too light.", "In reality an actinide's 5f bands are much changed by spin–orbit coupling and by correlation, which are left out, so the figures for any edge that is made of them are only a rough guide.", "The remaining notes are on the crystal's structure and ground state.", "Few compounds of Pa have been made, so a missing competing phase is likelier than usual.", "A partly filled 5f shell has several states in r²SCAN, and a calculation can end in one that is up to 0.1 eV per atom above the lowest, with another gap and another ranking of the magnetic orders.", "r²SCAN puts the filled 5f levels of protactinium too high and the empty ones too low, so the real gap may be much wider than r²SCAN's.", "With spin–orbit coupling a gap in r²SCAN+rVV10 is usually too narrow, so it needn't be nearer the real one than the gap without.", "r²SCAN+rVV10 can choose the wrong magnetic order, or give one to a crystal that really has none."], "caution": "Some of these results are doubtful; see the notes after them.", "values": {"electron_mass_mₑ": 7.2, "electron_masses_by_direction_mₑ": {"along b": 2.7, "at 2° from c": 28, "at 2° from the normal to the bc plane": "over 50"}, "electron_density_of_states_mass_mₑ": 10, "effective_density_of_conduction_states_at_300_K_per_cm3": 8.4e+20, "distance_to_the_next_conduction_band_of_its_spin_eV": 0.11, "hole_mass_mₑ": "over 50", "hole_masses_by_direction_mₑ": {"along b": "over 50", "normal to the bc plane": "over 50", "along c": "over 50"}, "hole_density_of_states_mass_mₑ": 25, "effective_density_of_valence_states_at_300_K_per_cm3": 3.1e+21, "distance_to_the_next_valence_band_of_its_spin_eV": 1.66}, "structure": {"cell": {"a": 15.538, "b": 4.29, "c": 7.916, "beta": 109.75}, "sites": [["Rb", "4i", 0.1383, 0, 0.5637], ["Li", "4i", 0.3179, 0, 0.0118], ["Pa", "2a", 0, 0, 0], ["Se", "4i", 0.1946, 0, 0.1663], ["Se", "4i", 0.4828, 0, 0.2325]], "relaxed_in": "r²SCAN+rVV10", "starting_structure": "a calculated one from the Alexandria database"}, "ground_state": {"method": "r²SCAN+rVV10", "program": "dft", "energy_above_hull_meV_per_atom": 0, "magnetic_order": "antiferromagnetic"}, "notes_on_the_results": {"notes": ["Electrons: 2.67 mₑ along b, 28.2 at 2° from c and 190 at 2° from the normal to the bc plane, with a harmonic mean of 7.21. Their density-of-states mass, with all bands and valleys, is 10.4 mₑ. At the edge's own wavevector, the next band of its spin lies 0.33 eV higher. Among the states within 0.1 eV of the edge, that vertical distance falls to about 0.11 eV.", "Holes: 300 mₑ along b, 980 normal to the bc plane and 2800 along c, with a harmonic mean of 640. Their density-of-states mass, with all bands and valleys, is 24.8 mₑ. At the edge's own wavevector, the next band of its spin lies 1.86 eV lower. Among the states within 0.1 eV of the edge, that vertical distance falls to about 1.66 eV.", "The gap of these bands, 0.87 eV, is well under HSE06's, 2.27, so their edges may be other states than the real ones, or have other shapes.", "The magnetic cell is twice as large as the crystal's primitive cell. That folds the bands, so the next band can be the same one, brought from another wavevector.", "The remaining notes are on the crystal's structure and ground state.", "The ground state's moments on protactinium are the spins alone, without the orbital moments that spin–orbit coupling brings. The real moments on protactinium, and their order, may be quite different, or they may vanish."], "on_the_method": {"known_error": "We have no test on magnets or on bands as narrow as its electrons' and holes', whose masses depend strongly on the functional, and whose real carriers often hop as small polarons."}}, "run_times": {"this_property": ["r²SCAN+rVV10 single point with band energies, 6 runs (18 atoms, 80 k-points, spin-polarised): from 22 s (bands at 61 k-points) to 2.8 min (bands at 283 k-points) on 16 vCPUs, summing to 7.9 min.", "BoltzTraP2, band interpolation and Boltzmann transport (18 atoms, 10 bands, 372 irreducible k-points): 5 s on 4 vCPUs (Intel Xeon).", "Together these used 2.1 vCPU-hours."]}}